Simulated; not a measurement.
{"material": "amorphous C₄₈B₂₆N₂₆ at 3.254 g/cm³", "nominal_atomic_percent": {"B": 26.0, "C": 48.0, "N": 26.0}, "how_its_cells_were_made": "Learned potentials (NEPs) cooled 6 melts of about 100 atoms (starting temperature 5300 to 5700 K) at 11 to 47 K/ps, at the stated density. Of several coolings of each, the amorphous one of lowest energy was annealed by the learned potential PET-MAD. The amorphous ones were 6 from NEP89. VASP, in r²SCAN+rVV10 without spin, then relaxed each glass's atoms at 0 K. Springs hindered gas molecules from forming while it was hot. The density is an input. So fast a quench leaves far more dangling bonds than a real film has, and the composition may really crystallise or unmix.", "cell": "Number 6 of 6. One cell's values scatter about the glass's.", "atoms_in_the_cell": {"B": 26, "C": 48, "N": 26}, "structure": {"method": "A learned potential's quench, last relaxed in r²SCAN+rVV10 by our DFT code.", "cubic_cell_side_angstrom": 8.543, "positions_angstrom": {"B": [[2.32, 6.53, 3.98], [6.82, 0.42, 4.18], [6.91, 4.64, 6.38], [0.12, 2.41, 7.28], [5.81, 8.47, 0.13], [2.51, 3.08, 7.23], [1.95, 1.94, 0.64], [7.23, 7.02, 7.36], [4.05, 3.43, 0.42], [0.49, 0.29, 5.35], [4.57, 1.62, 1.33], [4.14, 7.17, 1.68], [2.34, 7.96, 1.07], [4.72, 1.89, 7.43], [3.76, 7.62, 5.75], [6.81, 1.26, 6.5], [8.44, 7.32, 0.68], [1.68, 3.79, 4.06], [0.85, 4.11, 0.46], [7.24, 5.21, 0.99], [1.0, 0.19, 7.66], [6.68, 3.23, 0.18], [3.45, 0.14, 8.14], [6.54, 7.2, 2.43], [1.24, 5.95, 1.89], [5.33, 2.78, 5.32]], "C": [[5.33, 5.24, 4.39], [7.3, 6.18, 5.99], [7.63, 0.9, 1.77], [0.09, 1.92, 2.19], [3.65, 0.12, 4.55], [0.06, 4.08, 3.79], [3.88, 4.81, 4.67], [2.6, 8.11, 3.59], [3.14, 0.92, 5.74], [6.65, 3.01, 4.5], [4.15, 5.48, 1.89], [2.21, 1.95, 6.06], [5.44, 3.48, 2.55], [1.17, 7.16, 5.85], [3.23, 5.32, 5.94], [2.95, 4.62, 2.35], [3.26, 6.12, 8.17], [2.19, 4.34, 6.34], [8.0, 3.42, 4.93], [0.75, 6.45, 3.24], [3.95, 3.3, 4.72], [2.36, 3.21, 5.28], [0.22, 5.96, 5.55], [6.22, 4.42, 7.77], [5.96, 6.56, 5.14], [5.03, 6.95, 6.35], [0.72, 4.81, 6.47], [0.36, 7.84, 3.07], [5.94, 7.63, 4.05], [5.23, 0.66, 2.43], [8.31, 3.68, 6.27], [8.0, 3.29, 2.46], [6.65, 2.8, 3.05], [7.95, 8.0, 2.08], [0.61, 5.27, 7.94], [4.89, 0.04, 3.8], [5.06, 5.03, 7.88], [7.23, 0.75, 0.26], [1.24, 0.29, 3.63], [7.3, 1.93, 7.91], [4.21, 5.81, 6.98], [1.18, 1.59, 2.92], [1.67, 6.32, 8.08], [5.43, 5.02, 2.73], [3.11, 3.1, 2.51], [6.59, 1.27, 2.83], [0.24, 5.51, 4.14], [2.74, 5.05, 3.72]], "N": [[3.35, 0.09, 6.71], [5.91, 7.57, 7.44], [4.09, 5.01, 0.44], [4.26, 2.87, 3.3], [4.68, 0.93, 0.0], [5.37, 3.01, 1.15], [5.47, 1.72, 6.27], [1.72, 4.71, 1.57], [6.56, 5.73, 2.15], [0.96, 1.25, 6.48], [5.5, 7.92, 1.62], [7.55, 0.59, 5.38], [7.89, 3.89, 1.13], [8.17, 8.36, 8.2], [3.08, 8.09, 2.27], [1.39, 7.38, 7.18], [1.98, 2.67, 3.17], [2.03, 0.6, 0.18], [1.32, 6.92, 0.82], [7.9, 6.05, 8.51], [1.29, 2.87, 8.29], [3.88, 2.98, 7.61], [3.22, 2.43, 1.28], [2.6, 6.62, 5.44], [6.06, 4.22, 5.15], [3.56, 7.32, 0.27]]}}, "density": {"method": "It's an input.", "g_per_cm3": 3.25}, "pressure": {"method": "The static pressure at that density, in r²SCAN+rVV10 by our DFT code.", "known_error": "It was within 1.5 GPa of VASP's in 19 films. It depends on the quench, and isn't a prediction of a deposited film's stress.", "caution": "Some of these results are doubtful; see the notes after them.", "gpa": 19.9, "notes_on_the_results": {"caution": ["At this density the quenched network is strongly compressed, so the values below aren't those of a film that is free of stress."]}}, "thermal_conductivity": {"method": "Calculated by the harmonic theory of Allen and Feldman, in r²SCAN+rVV10 without spin, by our plane-wave PAW DFT code. That relaxed the cell's atoms again at its volume, to 0.003 eV/Å, and found its force constants by perturbation theory, at 500 eV and the k-point (¼, ¼, ¼). They were interpolated to 4×4×4 wavevectors, with the long-ranged forces of the Born charges. A mode's diffusivity sums its couplings to the others by the heat flux, and we gave that sum's delta function a Gaussian's standard deviation of 2.8 meV, which is four spacings of the lower half of the modes. The modes have Bose–Einstein statistics, and the structure is frozen at every temperature. Anharmonicity, the long free paths of sound waves, any electrons' heat and a film's interfaces are left out.", "known_error": "It failed its check, and can read far too low. For 17 films of silicon nitride, silicon and carbon at room temperature, it gave a median 0.7 of the measured value, and 0.4 to 1.0 for eight in ten. It told them apart no better than one constant does. Hydrogenated silicon came out at a third of the measured value, and a bulk diamond-like carbon at under a tenth. Three carbon films read 0.8 to 1.5 at room temperature, and 0.4 to 0.9 at 100 K.", "cautions": ["Some of these results are doubtful; see the notes after them."], "at_300_k_w_per_m_k": 2.16, "along_x_y_and_z_at_300_k_w_per_m_k": [2.02, 2.22, 2.24], "by_temperature_w_per_m_k": {"100 K": 0.463, "150 K": 0.906, "200 K": 1.37, "250 K": 1.79, "300 K": 2.16, "400 K": 2.71, "500 K": 3.07, "600 K": 3.31}, "notes_on_the_results": {"cautions": ["In this cell, halving or doubling the Gaussian changes the value at 300 K by 15%.", "In this cell, halving or doubling the Gaussian changes the value at 100 K by 47%."]}}, "dielectric_response": {"method": "Perturbation theory in r²SCAN+rVV10 by our DFT code, on a shifted 2×2×2 mesh, with the ions' part from the harmonic modes at Γ. One soft mode can dominate that part in a cell.", "known_error": "These weren't checked against measurements, and defect levels in a quenched cell's gap can inflate them. In 16 cells the electronic constant was a median 7% above that of a method in VASP, and the static one 11%. In this cell, the program warned that the k-points may be too few for this response.", "electronic_dielectric_constant": 8.88, "static_dielectric_constant": 11.8, "mean_born_charges_e": {"B": 1.94, "C": 0.03, "N": -1.99}}, "run_times": ["r²SCAN+rVV10 relaxation, perturbation theory with a field and Allen–Feldman sums in our DFT code (100 atoms): 355 s on 16 vCPUs (AMD EPYC)."]}